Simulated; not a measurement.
{"formula": "Tl2ErBiS4", "space_group": "P2/m", "property": "relaxed structure and formation energy", "method": {"name": "r²SCAN+rVV10", "program": "Our DFT code, and our DFT code for spin–orbit coupling"}, "notes": ["A learned potential took the relaxation's first steps, and DFT finished it. No distortion of lower symmetry was looked for, except any that an order of spins or orbitals brings, so the crystal may be unstable against one.", "The values with spin–orbit coupling rest on a further run, with no atom moved. All the others leave it out. In our tests on four compounds of Pb, formation energies lay 0.12 eV per atom below measured enthalpies on average without the coupling, and 0.03 below with it.", "The hull is built from a list of measured and predicted phases of these elements, in the same method. Most of those were relaxed by a learned potential and then loosely by DFT, which in a few left the potential's cell as it was.", "A label such as Tl1 counts that element's sites, in the structure's order.", "Our list of phases has no other structure of this formula, so none was compared.", "Er is calculated as trivalent, with its 4f electrons held in the core, so their moment and levels are left out. Its PAW file is pslibrary's, regenerated with an added f projector that was set by agreement with VASP.", "Its two gaps alone don't show whether spin–orbit coupling has inverted the bands.", "Without spin–orbit coupling, the gap in r²SCAN+rVV10 of a compound of Pb, Bi or Po can be far wider than the real one, as it is in PbTe and Bi₂Te₃.", "With spin–orbit coupling a gap in r²SCAN+rVV10 is usually too narrow, unless the bands are inverted, so it needn't be nearer the real one than the gap without."], "values": {"formation_energy_eV_per_atom": -1.117, "energy_above_hull_meV_per_atom": 1, "band_gap_eV": 0.96, "gap_is_direct": false, "least_direct_gap_eV": 1.48, "density_g_per_cm3": 7.29, "volume_Å3_per_atom": 25.99, "magnetic_order_without_4f_moments": "none", "formation_energy_with_spin_orbit_eV_per_atom": -1.035, "band_gap_with_spin_orbit_eV": 0.51, "least_direct_gap_with_spin_orbit_eV": 0.9, "dimensions_of_bonding": 3, "is_polar": false, "nearest_neighbours_Å": {"Er–S": 2.73, "Bi–S": 2.81, "Tl–S": 3.15}, "neighbours": {"Tl1": "6 S (4 at 3.15 and 2 at 3.16 Å) [TlS₆ octahedron, angles 77 to 103°]", "Tl2": "6 S (2 at 3.23 and 4 at 3.24 Å) [TlS₆ octahedron, angles 77 to 103°]", "Er": "6 S at 2.73 Å [ErS₆ octahedron, angles 86 to 94°]", "Bi": "6 S (4 at 2.81 and 2 at 2.82 Å) [BiS₆ octahedron, angles 85 to 95°]", "S1": "2 Er at 2.73 Å, 1 Bi at 2.82 Å and 3 Tl (1 at 3.16 and 2 at 3.24 Å)", "S2": "1 Er at 2.73 Å, 2 Bi at 2.81 Å and 3 Tl (2 at 3.15 and 1 at 3.23 Å)"}, "lowest_mixture_of_other_formulas": [{"formula": "TlBiS2", "space_group": "R-3m", "share_of_atoms": 0.5, "formation_energy_eV_per_atom": -0.502, "structure_is_from": "the Materials Project"}, {"formula": "TlErS2", "space_group": "R-3m", "share_of_atoms": 0.5, "formation_energy_eV_per_atom": -1.735, "structure_is_from": "the Materials Project"}], "energy_above_that_mixture_meV_per_atom": 1}, "structure": {"cell": {"a": 6.999, "b": 4.011, "c": 7.756, "beta": 107.25}, "sites": [["Tl", "1a", 0, 0, 0], ["Tl", "1e", 0.5, 0.5, 0], ["Er", "1f", 0, 0.5, 0.5], ["Bi", "1g", 0.5, 0, 0.5], ["S", "2m", 0.2245, 0, 0.7009], ["S", "2n", 0.2541, 0.5, 0.2929]], "relaxed_in": "r²SCAN+rVV10", "before_relaxation": {"source": "a calculated one from the Alexandria database", "space_group": "P2/m", "cell": {"a": 7.085, "b": 4.064, "c": 7.835, "beta": 107.34}, "sites": [["Tl", "1a", 0, 0, 0], ["Tl", "1e", 0.5, 0.5, 0], ["Er", "1f", 0, 0.5, 0.5], ["Bi", "1g", 0.5, 0, 0.5], ["S", "2m", 0.2236, 0, 0.6988], ["S", "2n", 0.2548, 0.5, 0.295]]}}, "notes_on_the_results": {"notes": ["Through its 6 S, Tl1 shares edges with 6 Tl, 4 Er and 2 Bi, and corners with 6 Bi. Through its 6 S, Tl2 shares edges with 6 Tl, 2 Er and 4 Bi, and corners with 6 Er. Through its 6 S, Er shares edges with 6 Tl, 2 Er and 4 Bi, and corners with 6 Tl. Through its 6 S, Bi shares edges with 6 Tl, 4 Er and 2 Bi, and corners with 6 Tl.", "The formation energy is relative to hcp Tl, hcp Er (with weak ferromagnetic 5d moments in r²SCAN+rVV10; another order or stacking of that metal may lie slightly lower), rhombohedral Bi and orthorhombic S₈.", "Formation energies here have false steps from one lanthanide to the next. The energy above the hull mostly cancels these steps. These calculations overstate the lanthanides' contraction. In our r²SCAN tests against measured cells, insulators' volumes were typically 2% too large with Pr or Nd and 1 to 2% too small with Dy to Tm, against 0.5% too large with Y, La or Lu.", "No moments survive from a start with parallel spins.", "The band gap is indirect, from the zone-boundary point k = (0, 0, 0.5) to the zone-boundary point k = (0.5, 0.5, −0.5). The least direct gap lies at Γ. Here k is in the reciprocal axes of the conventional cell.", "The earlier builds can't add it with PAW files that hold 4f electrons in the core. The two runs' gaps are 0.51 eV with the coupling and 0.94 eV without it. The gap with the coupling is given as it stands, so its difference from the ground state's own gap includes the change of PAW data."], "on_the_method": {"known_error": "On compounds with a large volume per atom in our tests, it missed measured formation enthalpies by 0.06 eV per atom and volumes by 1.7% on average. Its competing phases and elements may have used any of our builds. Put on one zero, their energies agreed within 0.13 meV per atom in nine of ten, but about one magnetic run in fifty ended in another state."}}, "run_times": {"relaxation_and_ground_state": ["The learned potential PET-OMat, first guess at the structure, which DFT may not use (8 atoms): 9 s on 4 vCPUs (Intel Xeon).", "Our DFT code, r²SCAN+rVV10 single point (8 atoms, 48 k-points, spin-polarised): 12 s on 4 vCPUs (Intel Xeon).", "Our DFT code, r²SCAN+rVV10 relaxation (8 atoms, 48 k-points, 6 steps): 19 s on 4 vCPUs (Intel Xeon).", "Our DFT code, r²SCAN+rVV10 relaxation (8 atoms, 200 k-points, 4 steps): 11 s on 16 vCPUs (AMD EPYC).", "Our DFT code, r²SCAN+rVV10 single point with band energies (8 atoms, 48 k-points, bands at 112 k-points): 5 s on 16 vCPUs (Intel Xeon).", "Our DFT code, r²SCAN+rVV10 single point with band energies (8 atoms, 48 k-points, bands at 37 k-points): 13 s on 4 vCPUs (Intel Xeon).", "Our DFT code, r²SCAN+rVV10 single point with band energies (8 atoms, 32 k-points, bands at 11 k-points): 25 s on 4 vCPUs (Intel Xeon).", "Our DFT code, r²SCAN+rVV10+SOC single point with band energies (8 atoms, 32 k-points, bands at 11 k-points, with a search for the band edges over many further k-points): 2.0 min on 4 vCPUs (Intel Xeon).", "Together these used 18 vCPU-minutes."]}}